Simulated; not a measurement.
{"fragment": "Al(CH3)Cl", "formula": "AlCH3Cl", "face": "θ-CuAl₂(001)", "about": "Part of a network of reactions for the thermal atomic layer deposition of CuAl2 on itself. The slab was cut from the crystal at rev-vdW-DF2's lattice (a = 6.044, c = 4.870 Å), and is 7.1 Å thick, with its lowest 55% of atoms held and Al outermost. In rev-vdW-DF2 it had the lowest surface energy of 29 endings of 9 low-index faces that aren't polar, each in its smallest cell, at chemical potentials midway between those of the film's equilibria with its two neighbouring solids. In rev-vdW-DF2's tests of this slab with Cl, CO and an adatom, a finer k-mesh than the energies' moved an energy of adsorption by up to 0.07 eV (5.8%), a wider cell (where the site was the same) by 0.02 eV (1.8%), and more held layers by 0.10 eV (8.0%), where the percentages are of those energies' mean size. The film is taken to be this form of the crystal, though it may grow in another, or be amorphous.", "method": "Plane-wave PAW DFT. rev-vdW-DF2 made the structures and vibrations, from starts that learned potentials proposed, and r²SCAN+rVV10, optB88-vdW and RPBE are single points on those structures. optB88-vdW is close kin to rev-vdW-DF2, so their agreement shows little, and RPBE has no dispersion, so it binds large fragments too weakly. A star marks what is adsorbed. Each fragment is alone in its cell on a clean face, where a film that grows is crowded and rough. Energies are electronic, with no zero-point energy unless they say so. The slab is Al64Cu24, with its lowest 48 atoms held, in a cell of 1.46 nm² by 25 Å, with a dipole correction. Its k-mesh is 3×3 for structures and 3×3 for energies, which are extrapolated from a Gaussian smearing of 0.2 eV. Each energy had a search for lower electronic states. rev-vdW-DF2's also tested for a magnet, and the other methods have spin only where it found one. Free molecules and solids were relaxed in rev-vdW-DF2 too, in cells and meshes of their own, and each method has one cutoff for them and the slab. Atoms count as bonded within 1.22 times the sum of their covalent radii plus 0.1 Å, and hollows of different stacking aren't told apart. Wavenumbers are with the slab held still, so by the reduced mass the stretch of a bond to one of its atoms is too low, by up to about half where that atom is much the lighter.", "search": "The learned potential PET-MAD relaxed 112 starts, which were made by docking it at random sites. It then tried 64 changes to the lowest. Another learned potential relaxed 144 more starts. DFT relaxed 5 of the proposed structures.", "known_errors": ["Against 9 binding energies of H, O and small molecules on Ru, Rh and Ir, derived from measurements, the mean absolute error was 0.33 eV (29% of the mean size) in rev-vdW-DF2, 0.49 (43%) in r²SCAN+rVV10, 0.33 (29%) in optB88-vdW and 0.29 (25%) in RPBE. In rev-vdW-DF2, all of them were too strong. RPBE's error is mostly that of NH₃ and two alkanes, which it binds too weakly or not at all. In rev-vdW-DF2, 7 differences between them of over 0.2 eV (0.61 on average) were 25% off, and 100% had the right sign. So rev-vdW-DF2 missed our pass mark (0.2 eV and 25%, with differences under 50% off and 85% right in sign). Trends between faces are barely tested. No measured case had a halogen, a precursor or a large ligand, or was on Mo or a compound.", "In all 26 whole reactions that were checked against tabulated enthalpies (of metal halides, carbonyls and RuO₄), all four methods put the way from the gaseous precursor to the film too far uphill, by a mean 1.6 to 1.9 eV a molecule (47% to 57% of the mean size). Their spread doesn't show this error, and how it's shared among the steps is unknown.", "A random 75 early fragments were searched again, about three times as hard and from another seed. In rev-vdW-DF2 that found a state over 0.1 eV lower (3% of a mean formation energy) in 6 of them, by at most 0.8 eV. The larger ones among them had had about 50 to 65 starts on PET-MAD, where later ones have 112."], "first_starts_that_became_something_else_on_PET-MAD": {"AlCl* + CH3*": 5, "Al(CH3)* + Cl*": 2}, "formation_energy_eV": {"reaction": "Al(solid) + CH4(g) + HCl(g) → Al(CH3)Cl* + H2(g)", "rev-vdW-DF2": -1.45, "r²SCAN+rVV10": -1.43, "optB88-vdW": -1.72, "RPBE": -0.96, "range": "0.76 eV, 55% of their mean size (0.29 eV without RPBE)", "signs": "agree"}, "in_rev-vdW-DF2": {"bonded": "Al to 2 Al; Cl to 1 Al", "bonds_to_the_slab_Å": {"Al1–Al(s)": [2.61, 2.61], "Cl6–Al(s)": [2.38]}, "own_bonds_Å": {"Al1–C2": 1.97, "C2–H3": 1.1, "C2–H4": 1.1, "C2–H5": 1.1, "Al1–Cl6": 2.34}, "bader_charge_e": 0.06, "bader_charges_e": {"Al1": 1.66, "C2": -0.71, "H3": 0.0, "H4": -0.0, "H5": 0.0, "Cl6": -0.89}, "work_function_eV": {"clean": 4.06, "with_it": 4.25}, "largest_move_of_a_slab_atom_Å": 0.57, "poses_and_their_eV_above_it_on_the_structures_mesh": [["Al to 2 Al; Cl to 1 Al", 0.0], ["Al to 3 Al; Cl to 1 Al", 0.14], ["Al to 4 Al and 1 Cu; Cl to 1 Al", 0.2], ["Al to 2 Al; Cl to 1 Al", 0.31]], "structure_Å": "Al1 0.00 0.00 2.21; C2 -0.61 0.62 3.97; H3 -1.06 -0.20 4.55; H4 -1.38 1.41 3.86; H5 0.22 1.05 4.56; Cl6 1.64 -1.64 2.55; Al(s) -1.35 -1.17 0.31; Al(s) 1.17 1.35 0.31; Al(s) 2.00 -2.01 0.22"}, "run_times": ["a search for a fragment's poses with the learned potential PET-MAD (94 atoms): 503 s on 16 vCPUs (AMD EPYC).", "relaxations with a learned potential, and not DFT (94 atoms): 20 s on one shared H100.", "rev-vdW-DF2 relaxation of a slab, 6 runs (88 to 94 atoms): 45 to 317 s each on 16 vCPUs (AMD EPYC).", "rev-vdW-DF2 single point on a slab, with a search for lower electronic states, 3 runs (88 to 94 atoms): 29 to 302 s each on 16 vCPUs (AMD EPYC).", "r²SCAN+rVV10 single point on a slab, with a search for lower electronic states, 2 runs (88 to 94 atoms): 112 to 168 s each on 16 vCPUs (AMD EPYC).", "optB88-vdW single point on a slab, with a search for lower electronic states, 2 runs (88 to 94 atoms): 32 to 72 s each on 16 vCPUs (AMD EPYC).", "RPBE single point on a slab, with a search for lower electronic states, 2 runs (88 to 94 atoms): 34 to 48 s each on 16 vCPUs (AMD EPYC).", "rev-vdW-DF2 force constants of an adsorbate by finite differences in the DFT code (94 atoms): 1,158 s on 16 vCPUs (AMD EPYC)."]}